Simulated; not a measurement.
{"formula": "Mg5Ni4Ag", "space_group": "P4/mmm", "property": "Bader charges", "method": {"name": "r²SCAN, with Bader's analysis of the density", "program": "our DFT code", "known_error": "In our tests on over 100 crystals, our DFT code's and VASP's mean charges of an element differed by 0.01 e in the median, and by about 0.3 e at most, in perchlorates, where our DFT code's match a calculation with all the electrons."}, "notes": ["Sites are numbered by element in the order of the structure's list, and are given only where an element's atoms differ by 0.05 e or more.", "A Bader charge is not an oxidation state: in a salt it's usually smaller, and in an alloy it also counts how the atoms share the space.", "Our own script averages the atoms' charges, and gives any maximum of the density on a bond between two like atoms of a non-metal or metalloid to those atoms.", "Electrons between the atoms, as in an electride, count as an atom's unless the density has a maximum there."], "caution": "The crystal's structure or ground state is in some doubt; see the notes after the results.", "values": {"mean_charges_e": {"Mg": 1.56, "Ni": -1.64, "Ag": -1.21}, "charges_of_unlike_sites_e": {"Ni1": -1.56, "Ni2": -1.73}, "mean_basin_volumes_Å3": {"Mg": 5.5, "Ni": 22.9, "Ag": 26.7}}, "structure": {"cell": {"a": 3.015, "c": 16.045}, "sites": [["Mg", "1a", 0, 0, 0], ["Mg", "2g", 0, 0, 0.1884], ["Mg", "2g", 0, 0, 0.3784], ["Ni", "2h", 0.5, 0.5, 0.0936], ["Ni", "2h", 0.5, 0.5, 0.2818], ["Ag", "1d", 0.5, 0.5, 0.5]], "relaxed_in": "r²SCAN", "starting_structure": "a calculated one from the Alexandria database"}, "ground_state": {"method": "r²SCAN", "program": "our DFT code", "energy_above_hull_meV_per_atom": 52, "magnetic_order": "antiferromagnetic", "kind_of_order_is_decided_in_this_method": false}, "notes_on_the_results": {"notes": ["The remaining notes are on the crystal's structure and ground state.", "The magnetic order is undecided, since the lowest states are too close to rank with confidence. DFT often gives a metal weak moments that the real one lacks, so this one's may not be real."]}, "run_times": {"this_property": ["Our DFT code, r²SCAN single point with Bader charges (20 atoms, 288 k-points, spin-polarised): 29 s on 16 vCPUs (AMD EPYC)."]}}